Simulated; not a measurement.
{"formula": "CaV4O10", "space_group": "Pmm2", "property": "magnetic ordering temperature, exchange couplings and magnons", "method": {"name": "r²SCAN+U (U = 1 eV on V) fit to collinear orders' energies, with a classical Monte Carlo", "program": "The DFT code and UppASD 6.0.2", "known_error": "On oxides and fluorides with a U it was mostly too low, and came within a quarter of the measured ordering temperature for 7 of 9 in our first test but only 1 of 11 in a second, where it gave 0.1 to 2 times the measured one, and it was far too high for a ferromagnetic iodide."}, "notes": ["The couplings are from the energies of collinear orders, with the relaxed crystal held. 14 runs were made, in cells of up to 60 atoms. The k-meshes have 24 to 48 points.", "The Curie–Weiss temperature is much rougher than an ordering temperature, and can have the wrong sign where couplings compete.", "A coupling's neighbours are the number of such pairs that an atom of its first site has, on average.", "With the same couplings, quantum spins S would have mean-field and Curie–Weiss temperatures (S + 1)/S times as large as these classical ones.", "With a U the couplings and magnons may still be too strong. Classical spins order too low, which can hide that in the temperature.", "An element's sites are numbered as they come in the structure.", "The remaining notes are on the crystal's structure and ground state.", "r²SCAN+U can choose the wrong magnetic order, or give one to a crystal that really has none.", "A U can give moments to a compound with one d electron that really has none, as it does the metal SrVO₃, and VO₂, whose ions really pair.", "With a U, an order of the d orbitals can distort a crystal far more than it really does."], "caution": "Some of these results are doubtful; see the notes after them.", "values": {"neel_temperature_K": 5.8, "mean_field_temperature_K": 92, "curie_weiss_temperature_K": -97, "model_keeps_the_order": true, "magnon_bandwidth_meV": 40, "fastest_magnon_speed_km_per_s": 13, "mean_spins_with_what_they_induce_μB": {"V2": 1.0}, "chief_couplings": [{"pair": "V2–V2", "distance_Å": 3.51, "neighbours": 1, "spins": "opposed", "J_meV": -18.2}, {"pair": "V2–V2", "distance_Å": 3.58, "neighbours": 2, "spins": "opposed", "J_meV": -3.2}, {"pair": "V2–V2", "distance_Å": 4.81, "neighbours": 2, "spins": "opposed", "J_meV": 0.01}, {"pair": "V2–V2", "distance_Å": 5.01, "neighbours": 2, "spins": "parallel", "J_meV": -0.43}, {"pair": "V2–V2", "distance_Å": 6.0, "neighbours": 4, "spins": "parallel", "J_meV": 0.05}, {"pair": "V2–V2", "distance_Å": 6.95, "neighbours": 4, "spins": "opposed", "J_meV": 0.02}]}, "structure": {"cell": {"a": 3.578, "b": 11.288, "c": 4.811}, "sites": [["Ca", "1a", 0, 0, 0], ["V", "2g", 0, 0.3491, 0.2209], ["V", "2h", 0.5, 0.1553, 0.4619], ["O", "1b", 0, 0.5, 0.3258], ["O", "1c", 0.5, 0, 0.31], ["O", "2g", 0, 0.1768, 0.3202], ["O", "2g", 0, 0.35, 0.8939], ["O", "2h", 0.5, 0.1276, 0.798], ["O", "2h", 0.5, 0.3217, 0.3333]], "relaxed_in": "r²SCAN+U (U = 1 eV on V)", "starting_structure": "a calculated one from the Alexandria database"}, "ground_state": {"method": "r²SCAN+U", "program": "dft", "energy_above_hull_meV_per_atom": 39, "magnetic_order": "antiferromagnetic"}, "notes_on_the_results": {"notes": ["They are fitted to E = −Σ J e·e over pairs of unit vectors, so a positive J favours parallel spins. There are 8 couplings, out to 7.8 Å, which take in those of longer bonds. Of the couplings, 2 are too small to tell from none, and taken as none. The fit has no separate term for one bond within that reach, at 7.16 Å, so its coupling is either missing or taken in by others. The fit misses the energies by 0.01 meV per spin, where those energies span 25 meV per spin.", "All of one atom's couplings add up to: V2 +23.8 meV. In such a sum each counts as positive where it favours this order. In the model, parallel spins lie 24 meV per spin above this order, with the structure held.", "In the model this order is stable against every small turn, so no spiral, canting or other order lies lower.", "In one direction its order has next to no stiffness, since its layers or chains are hardly coupled or since couplings cancel, and a lone layer or chain of such spins never quite orders. So the Monte Carlo's figure is only an estimate: the temperature at which the order spreads across the finite sample that was simulated, or across one of its layers. Whether and where the real crystal orders would depend on its anisotropy and on quantum fluctuations, which are left out.", "The magnons are from linear spin-wave theory without anisotropy. The long waves' speed in the slowest direction couldn't be settled.", "The remaining notes are on the crystal's structure and ground state.", "The crystal's relaxation began in space group Amm2 with 15 atoms in the primitive cell, and didn't keep that symmetry.", "Learned potentials relaxed some other structures of this formula and put them higher, and DFT didn't calculate them, so one may still be lower."]}, "run_times": {"this_property": ["r²SCAN+U single point, 14 runs (spin-polarised): from 27 s (30 atoms, 48 k-points) to 79 s (60 atoms, 24 k-points) on 16 vCPUs (AMD EPYC), summing to 12 min.", "UppASD, classical Heisenberg Monte Carlo temperature scan with the model's ground state and spin waves, 2 runs (4 spins and 30 couplings per cell, supercells of some thousands of spins): 41 s to 4.4 min each on 16 vCPUs (AMD EPYC).", "Together these used 4.6 vCPU-hours."]}}